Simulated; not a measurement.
{"formula": "Hg3SnO2F6", "space_group": "P-3m1", "property": "band gap", "method": {"name": "HSE06, without phonons or spin–orbit coupling, but for the values that name the coupling", "program": "dft", "known_error": "In our tests on 31 oxides and halides of Zn, Cd, Ga, In, Ge, Sn or Sb, HSE06's gap was nearly always narrower than the measured one, by 0.55 eV on average."}, "notes": ["The change that spin–orbit coupling makes to the gap is from HSE06 made self-consistent with it."], "structure": {"cell": {"a": 6.842, "c": 5.15}, "sites": [["Hg", "3e", 0.5, 0, 0], ["Sn", "1b", 0, 0, 0.5], ["O", "2d", "1/3", "2/3", 0.1108], ["F", "6i", 0.1367, 0.8633, 0.7186]], "relaxed_in": "r²SCAN+rVV10", "starting_structure": "a calculated one from the Alexandria database"}, "values": {"band_gap_eV": 3.39, "gap_type": "indirect", "valence_top_at": "A", "conduction_bottom_at": "Γ", "least_direct_gap_eV": 3.53, "least_direct_gap_at": "Γ", "band_gap_with_spin_orbit_eV": 3.32, "gap_type_with_spin_orbit": "direct, or nearly so", "least_direct_gap_with_spin_orbit_eV": 3.32}, "ground_state": {"method": "r²SCAN+rVV10", "program": "dft", "energy_above_hull_meV_per_atom": 0, "band_gap_eV": 2.22, "band_gap_with_spin_orbit_eV": 2.17, "magnetic_order": "none"}, "notes_on_the_results": {"notes": ["The remaining notes are on the crystal's structure and ground state.", "The crystal's relaxation began in space group C2/m with 12 atoms in the primitive cell, and ended within 0.03 Å of the higher symmetry of space group P-3m1."]}, "run_times": {"this_property": ["HSE06 single point with band energies, 2 runs (12 atoms): 18 s (50 k-points, bands at 4 k-points) and 28 s (36 k-points, bands at 1 k-point) on 16 vCPUs.", "HSE06+SOC single point with band energies (12 atoms, 36 k-points, bands at 1 k-point): 49 s on 16 vCPUs (AMD EPYC).", "Together these used 25 vCPU-minutes."]}}